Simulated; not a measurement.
{"formula": "La2GaN3", "space_group": "C2/c", "property": "point defect", "of": {"defect": "Ga on N's site", "site": ["N", "4e", 0, 0.9926, 0.25]}, "method": {"name": "DD-RSH-CAM supercell at one k-point, with the atoms held where r²SCAN left them after a search in PBEsol, and corrected for its size", "program": "VASP 6.6.1, with our DFT code for the band gap and the permittivities, and pydefect 0.10.1 for the correction"}, "notes": ["The remaining notes are on the crystal's structure and ground state.", "The gap in r²SCAN is typically 20 to 30% too narrow, by our tests."], "caution": "Some of these results are doubtful; see the notes after them.", "values": {"host_band_gap_eV": 2.72, "stable_charges": [4, 0, -1, -2], "further_charges_may_be_stable": true, "transition_levels": [{"charges": "+4/0", "above_valence_band_eV": 1.64, "below_conduction_band_eV": 1.08}, {"charges": "0/-1", "above_valence_band_eV": 1.91, "below_conduction_band_eV": 0.81}, {"charges": "-1/-2", "above_valence_band_eV": 2.4, "below_conduction_band_eV": 0.32}]}, "structure": {"cell": {"a": 5.714, "b": 10.932, "c": 11.993, "beta": 93.48}, "sites": [["La", "8f", 0.2391, 0.1053, 0.4252], ["La", "8f", 0.2395, 0.2068, 0.8491], ["Ga", "8f", 0.2308, 0.4985, 0.3372], ["N", "4e", 0, 0.5982, 0.25], ["N", "4e", 0, 0.9926, 0.25], ["N", "8f", 0.1741, 0.3229, 0.3703], ["N", "8f", 0.2176, 0.1005, 0.0286]], "relaxed_in": "r²SCAN", "starting_structure": "a calculated one from the Materials Project"}, "ground_state": {"method": "r²SCAN", "program": "our DFT code", "energy_above_hull_meV_per_atom": 0, "magnetic_order": "none"}, "notes_on_the_results": {"notes": ["Charges from +4 to −2 were calculated, in a supercell of 72 atoms whose images lie 10.2 Å apart. There, at one mean-value k-point, away from Γ, VASP relaxed 24 defect structures with PBEsol, and then, with r²SCAN, the best at each charge that the defect held. A relaxation stops, often at its first step in the second functional, once it is predicted to gain under 4 meV more in the first or 8 meV in the second, and that gain is counted. One that runs out of steps may have up to 50 meV left. The size correction (after Kumagai and Oba) uses a static permittivity of 35 to 42 by axis. Of three sites it is on the one that is lowest at a charge of −2, by 0.36 and 0.64 eV in PBEsol. Its other charges were started only there, and on another site its levels may differ. Of the four sites that N has, only three were calculated.", "VASP then ran DD-RSH-CAM on seven of the defect's structures and on the perfect cell, with the atoms held. Those are the states that were stable in r²SCAN or might become so, and the hybrid hasn't tested any other charge. The valence-band top is the perfect cell's highest level, moved by r²SCAN's step from its k-point to the true top, and the gap of 2.7 eV is DD-RSH-CAM's by our DFT code. DD-RSH-CAM's share of exact exchange falls from 100% at short range to 13% at long range, which is the inverse of the crystal's electronic permittivity, and is half way between at 0.3 Å.", "As the Fermi level rises through the gap, the defect's charge seems to go from +4 to 0, then −1, then −2. (+4/0) lies 1.64 eV above the valence-band top and 1.08 eV below the conduction-band bottom. It takes more than one electron at once (negative U), and there the charge +3 lies 0.30 eV higher, +2 lies 0.07 eV higher and +1 lies 0.07 eV higher. (0/−1) lies 1.91 eV above the valence-band top and 0.81 eV below the conduction-band bottom. (−1/−2) lies 2.40 eV above the valence-band top and 0.32 eV below the conduction-band bottom.", "Counting from the valence-band top, the study from r²SCAN's energies, in HSE06's gap of 2.6 eV, has (+4/+2) at 1.43 eV; (+2/+1) at 1.43 eV; (+1/0) at 1.46 eV; (0/−1) at 1.77 eV; (−1/−2) at 2.34 eV. That puts (+4/+2) 1.20 eV, (+2/+1) 1.19 eV, (+1/0) 1.16 eV, (0/−1) 0.85 eV and (−1/−2) 0.29 eV below HSE06's conduction-band bottom.", "At a charge of −2, it has 2 Ga at 2.22 Å and 4 La at 2.84 to 3.11 Å, where N had 2 Ga at 1.91 Å and 4 La at 2.73 to 2.80 Å, and lies 0.4 Å off the site. At a charge of −1, with one unpaired electron and 38% of the atoms' spin on one Ga, it has 2 Ga at 2.25 Å and 4 La at 2.82 to 3.23 Å, where N had 2 Ga at 1.91 Å and 4 La at 2.73 to 2.80 Å, and lies 0.5 Å off the site. At a charge of 0, it has 2 Ga at 2.29 Å, 2 N at 2.77 Å and 4 La at 2.80 to 3.10 Å, where N had 2 Ga at 1.91 Å and 4 La at 2.73 to 2.80 Å (of which 2 La are now 3.46 Å away), and lies 0.8 Å off the site. At a charge of +4, it has 3 N at 2.07 to 2.15 Å and 1 Ga at 2.31 Å, where N had 2 Ga at 1.91 Å and 4 La at 2.73 to 2.80 Å (of which 4 La are now 2.97 to 3.18 Å away and 1 Ga is now 2.76 Å away), and lies 1.0 Å off the site, and one Ga atom has moved 1.3 Å away from the defect's site.", "Much of the conduction-band bottom lies on La, whose 4f levels r²SCAN misplaces, so the defect's levels are less sure than usual.", "No charge more positive than +4 was calculated, though it may reach one, so a level may be missing. Only the nearest neighbours are listed, so longer bonds may be left out.", "The study in r²SCAN has these doubts, which the hybrid hasn't tested. A separate search, for the crystal's doping limits, found this defect lower, with a formation energy at the valence-band top of −1.58 eV at a charge of +6, −2.02 eV at +4, −0.54 eV at +3 and 0.89 eV at +2, though perhaps on another site. So a stable charge or a level may be missing or wrong here."], "on_the_method": {"known_error": "This sort of defect wasn't checked systematically, but donors' levels deeper than 0.1 eV were 0.4 eV from measured ones on average, and anion vacancies' 0.2 eV."}}, "run_times": {"this_property": ["Our DFT code, r²SCAN DFPT permittivity and Born charges with their ground state (24 atoms, 48 k-points, further k-points of its own for the field's response): 40 s on 16 vCPUs (AMD EPYC).", "Our DFT code, RPA@r²SCAN dielectric matrix at one q-point with its ground state (24 atoms, 3 k-points, 1,560 empty bands, 150 eV screening cutoff): 63 s on 16 vCPUs (AMD EPYC).", "Our DFT code, DD-RSH-CAM single point (24 atoms, 30 k-points): 2.9 min on 16 vCPUs (AMD EPYC).", "Our DFT code, DD-RSH-CAM's screened stand-in single point with band energies (24 atoms, 30 k-points, bands at 3 k-points): 5.6 min on 16 vCPUs (AMD EPYC).", "Our DFT code, r²SCAN single point (24 atoms, 30 k-points): 16 s on 4 vCPUs (AMD EPYC).", "Our DFT code, HSE06 single point with band energies (24 atoms, 30 k-points, bands at 3 k-points): 4.5 min on 16 vCPUs (AMD EPYC).", "Our DFT code, r²SCAN single point with band energies (24 atoms, 75 k-points, bands at 4 k-points): 12 s on 16 vCPUs (AMD EPYC).", "Our DFT code, r²SCAN DFPT Γ-point phonons, permittivity and Born charges with their ground state (24 atoms, 48 k-points, further k-points of its own for the field's response): 1.7 min on 16 vCPUs (AMD EPYC).", "pydefect, finite-size charge corrections, 33 runs: 2 to 3 s each on 4 vCPUs (AMD EPYC), summing to 78 s.", "Its runs, timed or not, include those on the perfect crystal, and the semilocal search for the defect's structures."]}}